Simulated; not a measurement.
{"formula": "Rb2S2", "space_group": "P-62m", "property": "point defect", "of": {"defect": "Br on S's site", "site": ["S", "4h", "1/3", "2/3", 0.1786]}, "method": {"name": "r²SCAN+rVV10 supercell at one k-point, searched from several starting structures in PBEsol, corrected for its size, and set against HSE06's band edges", "program": "VASP 6.6.1, with our DFT code for the band edges and the permittivity, and pydefect 0.10.1 for the correction", "known_error": "Twenty donors' levels were 0.15 eV from measured ones on average, but the seven deeper than 0.1 eV were 0.4 off and the worst 1.4, and localised holes were up to 0.8 eV too deep; formation energies were 0.5 eV off for Schottky and Frenkel pairs, nearly all in halides, and a like calculation of neutral oxygen vacancies was 0.8 eV off."}, "notes": ["Charges from +1 to −1 were calculated, in a supercell of 48 atoms whose images lie 10.7 Å apart. There, at one mean-value k-point, away from Γ, VASP relaxed 13 defect structures with PBEsol, and then, with r²SCAN+rVV10, the best at each charge that the defect held. A relaxation stops, often at its first step in the second functional, once it is predicted to gain under 4 meV more in the first or 8 meV in the second, and that gain is counted. One that runs out of steps may have up to 50 meV left. The size correction (after Kumagai and Oba) uses a static permittivity of 4.7 to 6.4 by axis. Of two sites it is on the one that is lowest at a charge of +1, by 0.09 eV in PBEsol. Its other charges were started only there, and on another site its levels may differ.", "The remaining notes are on the crystal's structure and ground state.", "The gap in r²SCAN+rVV10 is typically 20 to 30% too narrow, by our tests."], "caution": "Some of these results are doubtful; see the notes after them.", "structure": {"cell": {"a": 8.855, "c": 5.981}, "sites": [["Rb", "3f", 0.3054, 0, 0], ["Rb", "3g", 0.6408, 0, 0.5], ["S", "2e", 0, 0, 0.3228], ["S", "4h", "1/3", "2/3", 0.1786]], "relaxed_in": "r²SCAN+rVV10", "starting_structure": "a calculated one from the Materials Project"}, "values": {"host_band_gap_eV": 2.67, "stable_charges": [1, 0, -1], "transition_levels": [{"charges": "+1/0", "above_valence_band_eV": null, "below_conduction_band_eV": null}, {"charges": "0/-1", "above_valence_band_eV": 1.16, "below_conduction_band_eV": 1.51, "kind": "hole localised at the defect"}], "formation_energy_with_fermi_level_at_valence_band_top_eV": {"+1": 0.25, "0": 0.86, "-1": 2.02}, "formation_energy_with_fermi_level_in_mid_gap_eV": 0.68, "growth_for_these_energies": {"favours_the_defect": "most", "chemical_potentials_from_elements_at_0_K_eV": {"Br": -2.23, "S": -0.47}, "in_equilibrium_with": ["solid RbBr from the Materials Project"]}, "unpaired_electrons": {"+1": 0, "0": 1, "-1": 0}, "capture_of_a_carrier": {"charge_before": 0, "captures": "electron", "zero_phonon_line_eV": 1.51, "relaxation_energy_eV": 0.82, "mean_phonon_energy_meV": 21, "huang_rhys_factor": 38.2, "classical_barrier_to_nonradiative_capture_eV": 0.15, "emission_peak_if_radiative_eV": 0.7, "emission_width_at_300_K_eV": 0.5}}, "ground_state": {"method": "r²SCAN+rVV10", "program": "our DFT code", "energy_above_hull_meV_per_atom": 0, "magnetic_order": "none"}, "notes_on_the_results": {"notes": ["Aligned by the mean electrostatic potential, HSE06's valence-band top lies 0.43 eV below r²SCAN+rVV10's, and its conduction-band bottom 0.40 eV above r²SCAN+rVV10's, whose gap is 1.85 eV with the supercell's settings. Unless it is said below, a deep level stays put while those edges move, so its depth changes by that edge's shift.", "The level (+1/0) isn't settled, since if the localised hole comes out too deep, it comes out too near the valence band. The crossing (+1/−1) doesn't depend on that, and lies 0.88 eV above the valence-band top. At the level (0/−1) the hole is localised on a pair of S that were 3.51 Å apart. Its energy is taken from the orbital that it empties, in the distorted cell with that orbital filled, since r²SCAN would spread it out, and moves with the valence-band top from r²SCAN to HSE06.", "At a charge of +1, it has 6 Rb at 3.30 to 3.48 Å and 1 S at 3.87 Å, where S had 2 S at 2.14 to 3.84 Å and 6 Rb at 3.26 to 3.43 Å (of which 1 S is now 4.62 Å away), and one S atom has moved 2.5 Å away from the defect's site. At a charge of −1, it has 6 Rb at 3.32 to 3.41 Å and 2 S at 3.44 Å, where S had 1 S at 2.14 Å and 6 Rb at 3.26 to 3.43 Å, and lies 0.5 Å off the site, and 2 S atoms have moved 0.8 to 0.9 Å off their sites. At a charge of 0 the defect has the localised hole. It is shared by two S, which close from 3.51 to 2.92 Å and hold 42% and 25% of its orbital.", "At a charge of 0 the defect can capture an electron from the conduction-band bottom, which frees 1.51 eV. The atoms then move, by 6.0 amu^½ Å in mass-weighted distance, and give 0.82 eV to phonons, so the emission peaks at 0.70 eV. Of that relaxation, 0.33 eV is the correction for the cell's size, mostly for the ions' polarisation beyond it. The motion and its forces are only those within the cell. By the forces that set off that motion, the phonons' mean energy is 21 meV, and so the Huang–Rhys factor is 38. That makes the band 0.31 eV wide at half its height in the cold, and 0.50 eV at 300 K. The two states' parabolas cross 0.15 eV up, which is the classical barrier to capture without light. Any error in HSE06's gap passes into these energies. Stiff modes rule the phonons' mean energy, so the Huang–Rhys factor is a lower bound. The electron is taken from its band's edge, though by this method it first traps itself in this crystal, by at least 0.64 eV, which would lower the zero-phonon line by as much. In our tests in GaN, this method's emission peaks were 0.15 to 0.9 eV too low.", "By this method a hole also traps itself in the perfect crystal, by 0.39 eV, so no more than the rest of its depth binds it to the defect.", "These numbers aren't settled, and are only for information. Counted from the valence-band top, the runs put the level (+1/0) at 0.61 eV.", "Br₂ is taken as no richer than at 1000 K and 1 bar, and all else is at 0 K. With the Fermi level less than 0.65 eV below the conduction-band bottom its energy is below zero, so it would form until it had pushed the Fermi level back.", "The charge 0 is stable by only 0.28 eV, which is within this method's error, so it may not be stable at all. Only the nearest neighbours are listed, so longer bonds may be left out. HSE06 often makes so wide a gap too narrow, by a few tenths of an eV or, in the widest, by over 2 eV, so levels may lie further from one edge or both than is given, and one just inside the true gap may be missed. The edges' error also passes into the formation energies of charged states, and of those with a shallow or localised carrier.", "Another form of this crystal is 1 meV per atom lower, so this one may be unstable to a distortion that this supercell can't hold."]}, "run_times": {"this_property": ["Our DFT code, r²SCAN single point, 2 runs (12 atoms): 10 s (36 k-points) and 16 s (175 k-points) on 4 vCPUs (AMD EPYC).", "Our DFT code, r²SCAN single point with band energies (12 atoms, 36 k-points, bands at 45 k-points): 9 s on 16 vCPUs (AMD EPYC).", "Our DFT code, r²SCAN single point with band energies, 2 runs (12 atoms, 36 k-points): 13 s (bands at 13 k-points) and 15 s (bands at 11 k-points) on 4 vCPUs (AMD EPYC).", "Our DFT code, HSE06 single point (12 atoms, 36 k-points): 38 s on 16 vCPUs (AMD EPYC).", "Our DFT code, r²SCAN single point with band energies (12 atoms, 80 k-points, bands at 4 k-points): 12 s on 4 vCPUs (AMD EPYC).", "Our DFT code, r²SCAN DFPT Γ-point phonons, permittivity and Born charges with their ground state (12 atoms, 45 k-points, further k-points of its own for the field's response): 40 s on 16 vCPUs (AMD EPYC).", "pydefect, finite-size charge corrections, 28 runs: 2 to 6 s each on 4 vCPUs, summing to 86 s.", "Its runs, timed or not, include those on the perfect crystal, and any on an element, but not those behind its hull of competing phases."]}}